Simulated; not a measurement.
{"material": "amorphous Ta₀.₇Dy₀.₃O₂.₂ on GaN", "family": "amorphous insulators on GaN and silicon carbide", "design": {"channel": "GaN", "host": "Ta", "guest": "Dy", "share": 0.3, "nitrogen": 0}, "what": "one cell of amorphous Ta₀.₇Dy₀.₃O₂.₂", "formula": "Dy9Ta21O66", "method": "Quenched from the melt with the learned potential PET-MAD, which also gave the vibrations, and relaxed with its cell in r²SCAN (our DFT code). The gap with vibrations is from one snapshot, so its difference from the gap at rest is noisy. A gap is at Γ. It passes over one filled level for every 20 anions, and up to as many empty ones that are spread over fewer than ten atoms. The optical permittivity is from r²SCAN in VASP.", "check_against_measurements": {"summary": "Barriers for holes were compared with 18 photoemission values from three groups, mostly of simple oxides on GaN. A change of insulator within one group's values was 0.63 eV off, against 1.03 eV for predicting no change, but among the metal oxides alone it was hardly better than predicting no change. Barriers for electrons failed the same check (1.6 eV off, no better than no change), and oxynitrides, the interface's own dipole and the other properties are unchecked.", "properties": {"barrier for holes": {"bar": "missed, with an error in a change of 0.63 eV, where 0.5 was allowed and predicting no change gives 1.03", "least_change_taken_as_resolved": "0.65 eV"}}, "failed": {"barrier for electrons": "an error in a change of 1.63 eV, against a bar of 0.50 and 1.60 for predicting no change"}}, "caveats": ["The learned potential treated Dy as Y. DFT has Dy with its 4f shell in the core, so the edges leave out any 4f levels.", "The hybrid's gaps of these glasses can miss those of real films by about 2 eV either way. Silica's is 9.9 eV against a measured 8.9 (Afanas'ev and Stesmans, 2000), and MgO's barriers on GaN are 2.3 eV for holes and 0.1 for electrons, against a measured 1.2 and 2.8 (Supardan and colleagues, 2019)."], "caution": "Some of these results are doubtful; see the notes after them.", "quench_ps": 13.8, "partly_crystallised": false, "density_g_cm3": 7.031, "optical_permittivity_zz": 3.59, "gap_ev": {"r2scan": 4.122, "hse06": 5.198, "dielectric_dependent_pbe0": 6.235, "dielectric_dependent_pbe0_with_vibrations": 5.959}, "cations": {"Dy": {"anions_around": 6.778, "median_bond_angstrom": 2.297}, "Ta": {"anions_around": 5.333, "median_bond_angstrom": 1.941}}, "largest_force_left_ev_angstrom": 0.033, "structure_from_learned_potential": {"lattice_angstrom": [[11.447, 0.0, 0.0], [0.0, 11.447, 0.0], [0.0, 0.0, 11.447]], "sites_fractional": [["Ta", 0.1805, 0.9588, 0.886], ["Dy", 0.6597, 0.1256, 0.8584], ["O", 0.7216, 0.1071, 0.3525], ["Dy", 0.3263, 0.9241, 0.5468], ["O", 0.6187, 0.3169, 0.8612], ["O", 0.6401, 0.2456, 0.5002], ["O", 0.492, 0.9207, 0.6523], ["Ta", 0.9545, 0.5232, 0.6775], ["O", 0.823, 0.6009, 0.2791], ["O", 0.259, 0.7711, 0.4357], ["O", 0.4096, 0.6206, 0.34], ["O", 0.0903, 0.5767, 0.0119], ["Ta", 0.7675, 0.3793, 0.5428], ["O", 0.9986, 0.6643, 0.5921], ["O", 0.3362, 0.1137, 0.5149], ["O", 0.7515, 0.9469, 0.1197], ["O", 0.1062, 0.1921, 0.6006], ["O", 0.2184, 0.1296, 0.8314], ["O", 0.7908, 0.8496, 0.3248], ["O", 0.0957, 0.8208, 0.9364], ["Dy", 0.2351, 0.3382, 0.5727], ["O", 0.3421, 0.1971, 0.029], ["Ta", 0.7444, 0.4716, 0.2169], ["O", 0.8936, 0.7099, 0.0839], ["Ta", 0.3439, 0.2232, 0.8458], ["O", 0.1333, 0.9549, 0.5071], ["Ta", 0.1938, 0.2003, 0.089], ["O", 0.2123, 0.3736, 0.1299], ["O", 0.2928, 0.6088, 0.8803], ["O", 0.2324, 0.6883, 0.6499], ["Dy", 0.1354, 0.8847, 0.3013], ["Ta", 0.1496, 0.6633, 0.5003], ["Ta", 0.4484, 0.9234, 0.8131], ["Ta", 0.9824, 0.7002, 0.9551], ["O", 0.2726, 0.7851, 0.1921], ["O", 0.6182, 0.9275, 0.8565], ["O", 0.4792, 0.8529, 0.4353], ["Ta", 0.6349, 0.4565, 0.7852], ["O", 0.3377, 0.9022, 0.9501], ["O", 0.6887, 0.7685, 0.6866], ["O", 0.9805, 0.9692, 0.253], ["Ta", 0.3719, 0.6183, 0.7183], ["Ta", 0.7515, 0.1026, 0.5299], ["Ta", 0.596, 0.2669, 0.3374], ["O", 0.6213, 0.4443, 0.6163], ["O", 0.8681, 0.5096, 0.5171], ["O", 0.4642, 0.0978, 0.8458], ["Ta", 0.3942, 0.7816, 0.3036], ["O", 0.6886, 0.9478, 0.5228], ["O", 0.8491, 0.7918, 0.8786], ["O", 0.0459, 0.7319, 0.3842], ["O", 0.5118, 0.7902, 0.1927], ["O", 0.4824, 0.3876, 0.3504], ["Ta", 0.8216, 0.9993, 0.2517], ["Ta", 0.0508, 0.0451, 0.6121], ["O", 0.2654, 0.3692, 0.8977], ["O", 0.7013, 0.4257, 0.3857], ["O", 0.8785, 0.1631, 0.1917], ["O", 0.0858, 0.4403, 0.66], ["O", 0.7083, 0.5905, 0.8463], ["O", 0.3636, 0.4976, 0.6062], ["Dy", 0.8604, 0.6998, 0.432], ["O", 0.1958, 0.1386, 0.2385], ["Ta", 0.8912, 0.2571, 0.066], ["Ta", 0.325, 0.1359, 0.3571], ["O", 0.047, 0.2557, 0.02], ["O", 0.4767, 0.6895, 0.6062], ["O", 0.3435, 0.5579, 0.1021], ["O", 0.3635, 0.2785, 0.6983], ["O", 0.0591, 0.9816, 0.7644], ["O", 0.3124, 0.9661, 0.3364], ["O", 0.1497, 0.0445, 0.0225], ["O", 0.6599, 0.6865, 0.4634], ["O", 0.8587, 0.2495, 0.5213], ["O", 0.8106, 0.1852, 0.9511], ["Ta", 0.234, 0.4982, 0.9954], ["Dy", 0.7132, 0.7532, 0.1659], ["Dy", 0.5219, 0.5422, 0.4781], ["O", 0.6341, 0.5592, 0.152], ["O", 0.672, 0.307, 0.2001], ["O", 0.7135, 0.1286, 0.6835], ["O", 0.9575, 0.5915, 0.8251], ["O", 0.9024, 0.0288, 0.5455], ["O", 0.4861, 0.5142, 0.8017], ["O", 0.6138, 0.7419, 0.9977], ["Ta", 0.5985, 0.8136, 0.5531], ["Dy", 0.4158, 0.7282, 0.0237], ["O", 0.189, 0.5217, 0.4346], ["Dy", 0.3075, 0.4588, 0.2813], ["O", 0.2878, 0.9343, 0.7425], ["Ta", 0.6934, 0.7632, 0.8544], ["O", 0.8522, 0.4162, 0.1004], ["O", 0.8184, 0.4153, 0.7086], ["O", 0.2715, 0.2953, 0.3852], ["O", 0.4614, 0.7537, 0.823], ["O", 0.4768, 0.1575, 0.2978]]}, "structure_after_r2scan": {"lattice_angstrom": [[11.521, 0.149, 0.11], [0.149, 11.173, 0.048], [0.11, 0.048, 11.595]], "sites_fractional": [["Ta", 0.1788, 0.9603, 0.8862], ["Dy", 0.6666, 0.1199, 0.8643], ["O", 0.7255, 0.1088, 0.3552], ["Dy", 0.325, 0.9174, 0.5497], ["O", 0.6189, 0.3134, 0.8627], ["O", 0.639, 0.2431, 0.5062], ["O", 0.4911, 0.9259, 0.6509], ["Ta", 0.9548, 0.5247, 0.6749], ["O", 0.8218, 0.5989, 0.2756], ["O", 0.2597, 0.7674, 0.4357], ["O", 0.4156, 0.6218, 0.3381], ["O", 0.09, 0.5781, 0.0108], ["Ta", 0.7685, 0.3823, 0.5408], ["O", 0.9947, 0.6693, 0.5918], ["O", 0.3262, 0.1136, 0.5124], ["O", 0.7516, 0.9541, 0.1178], ["O", 0.1019, 0.1948, 0.5976], ["O", 0.2169, 0.1343, 0.8377], ["O", 0.7864, 0.85, 0.3195], ["O", 0.0914, 0.8211, 0.9322], ["Dy", 0.2372, 0.3324, 0.5678], ["O", 0.3401, 0.1909, 0.0287], ["Ta", 0.7395, 0.4708, 0.2164], ["O", 0.8883, 0.7115, 0.077], ["Ta", 0.3442, 0.2241, 0.8452], ["O", 0.134, 0.9521, 0.5095], ["Ta", 0.1939, 0.1977, 0.0907], ["O", 0.2187, 0.3753, 0.1302], ["O", 0.2942, 0.6158, 0.8824], ["O", 0.2287, 0.6933, 0.6506], ["Dy", 0.1373, 0.8862, 0.3047], ["Ta", 0.1496, 0.6638, 0.5035], ["Ta", 0.4478, 0.9258, 0.8099], ["Ta", 0.9785, 0.7007, 0.9497], ["O", 0.2757, 0.7875, 0.1946], ["O", 0.6176, 0.9259, 0.8525], ["O", 0.4805, 0.85, 0.4377], ["Ta", 0.6385, 0.4536, 0.784], ["O", 0.335, 0.9049, 0.948], ["O", 0.6814, 0.7571, 0.6883], ["O", 0.9791, 0.9677, 0.254], ["Ta", 0.368, 0.6187, 0.721], ["Ta", 0.7511, 0.0992, 0.5356], ["Ta", 0.598, 0.262, 0.3438], ["O", 0.6224, 0.4446, 0.6162], ["O", 0.8724, 0.5094, 0.5137], ["O", 0.4687, 0.1, 0.8479], ["Ta", 0.3975, 0.7878, 0.3026], ["O", 0.6917, 0.9414, 0.522], ["O", 0.8462, 0.7915, 0.8697], ["O", 0.0476, 0.7321, 0.3855], ["O", 0.5129, 0.8002, 0.191], ["O", 0.4807, 0.3853, 0.3617], ["Ta", 0.8217, 0.0028, 0.2481], ["Ta", 0.0486, 0.0453, 0.613], ["O", 0.2741, 0.3756, 0.8978], ["O", 0.7025, 0.4223, 0.3859], ["O", 0.8771, 0.1671, 0.1832], ["O", 0.0891, 0.443, 0.6539], ["O", 0.7085, 0.5825, 0.855], ["O", 0.3605, 0.4958, 0.6113], ["Dy", 0.8608, 0.6992, 0.4257], ["O", 0.1981, 0.1325, 0.2394], ["Ta", 0.8942, 0.2601, 0.0563], ["Ta", 0.3258, 0.1349, 0.3556], ["O", 0.0523, 0.2662, 0.0214], ["O", 0.4692, 0.6929, 0.6084], ["O", 0.3452, 0.5625, 0.1017], ["O", 0.3601, 0.2713, 0.696], ["O", 0.0604, 0.9867, 0.7649], ["O", 0.3166, 0.9608, 0.3388], ["O", 0.144, 0.0434, 0.0241], ["O", 0.6605, 0.6796, 0.4676], ["O", 0.8572, 0.2453, 0.5213], ["O", 0.8218, 0.1858, 0.9408], ["Ta", 0.2365, 0.502, 0.9992], ["Dy", 0.712, 0.7572, 0.1637], ["Dy", 0.5157, 0.5408, 0.4827], ["O", 0.6281, 0.5652, 0.1596], ["O", 0.6658, 0.3069, 0.2043], ["O", 0.7148, 0.1215, 0.6883], ["O", 0.9592, 0.5866, 0.8235], ["O", 0.9018, 0.0217, 0.5513], ["O", 0.4889, 0.5146, 0.7967], ["O", 0.614, 0.7442, 0.9984], ["Ta", 0.5978, 0.8102, 0.5551], ["Dy", 0.4181, 0.733, 0.0258], ["O", 0.1961, 0.5213, 0.4362], ["Dy", 0.3131, 0.4632, 0.2802], ["O", 0.2886, 0.9357, 0.7431], ["Ta", 0.6913, 0.7595, 0.8537], ["O", 0.8418, 0.4189, 0.0925], ["O", 0.8176, 0.4171, 0.705], ["O", 0.2706, 0.2966, 0.3786], ["O", 0.4654, 0.7543, 0.8259], ["O", 0.4802, 0.1526, 0.3042]]}, "notes_on_the_results": {"known_limit": "Against 12 measured cases on GaN and SiC, ten of this method's conduction edges were within about 0.8 eV, as often high as low. MgO's was about 3 eV too low, and that of an oxide of Al and Ti 1.5 eV too high. So a change in the barrier for electrons between insulators was no better than predicting none. Where our DFT code holds a lanthanide's 4f shell in the core, it uses pslibrary's PAW files with an added f projector. That projector was set by agreement with VASP, so a repeat in VASP isn't wholly independent. "}, "run_times": ["r²SCAN and HSE06 on the channel's crystal in our DFT code (4 atoms): 11 s on 16 vCPUs (Intel Xeon).", "melt, quench and vibrations of the glass with PET-MAD, 6 runs (96 atoms): 2,187 to 2,338 s each on 4 vCPUs (AMD EPYC).", "r²SCAN relaxation of the glass in our DFT code, 6 runs (96 atoms): 128 to 1,449 s each on 16 vCPUs (AMD EPYC, Intel Xeon).", "levels of the glass in our DFT code, once with HSE06 and twice with dielectric-dependent PBE0, 6 runs (96 atoms): 197 to 603 s each on 16 vCPUs (AMD EPYC, Intel Xeon).", "melt and quench of the insulator on the channel with PET-MAD, 10 runs (273 atoms): 605 to 2,286 s each on 16 vCPUs (AMD EPYC, Intel Xeon).", "r²SCAN relaxation of the stack in our DFT code, 10 runs (363 atoms): 354 to 879 s each on 16 vCPUs (AMD EPYC, Intel Xeon)."]}